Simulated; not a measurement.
{"subject": "Diffusion of one Mo adatom on Co(0001) with Sn in a quarter of its top layer", "series": ["Adatoms on Co(0001) with Sn in a quarter of its top layer, in which the adatom changes", "Mo adatoms on Co(0001), with a solute in a quarter of its top layer, in which the solute changes"], "substrate": "The cell has Co₆₀Sn₄ and one adatom, in 10.06 × 10.06 Å at 60°, and is 22.0 Å high. It was cut from the hcp crystal (a = 2.516 Å in RPBE, and r²SCAN+rVV10's c/a of 1.626), with close-packed rows along x, and its lowest 32 atoms are held. The added element's arrangement is a chosen model, p(2×2), and wasn't compared with others, such as mixed, clustered or misfitted ones. In RPBE the slab's moments of over 0.3 μB are all parallel. The clean slab was relaxed in each semilocal method, also from one random shake, which found nothing lower by over 0.02 eV. No other reconstruction was tried, whatever the real face does.", "method": {"RPBE": "Plane-wave PAW in the DFT code, with a cutoff of 420 eV (the middle of a smooth one), 3 × 3 k-points centred on Γ, Gaussian smearing of 0.15 eV extrapolated to zero, and a dipole correction. Spin is collinear, with a free moment. Each site and saddle is converged to 0.03 eV/Å on DFT's own forces, and each saddle's DFT curvature along its path is negative or nearly zero, unless a doubt says otherwise. Forces had an SCF tolerance of 1e-6 eV an atom, which is looser than the default. Each energy had the default, and the program's search for lower electronic states. In a magnetic slab that search keeps the order of the slab's moments.", "r²SCAN+rVV10": "Converged in the same way at its own lattice constant (-2.1%), with a cutoff of 510 eV. RPBE's points didn't give its barriers, so it had a search of its own, from those paths.", "search": "The learned potential PET-OMat-S v1.0.0, corrected to this case's 25 RPBE points, proposed the structures. From 9 unlike places it found 2 sites and traced 1 path between sites, and 5 exchanges with one surface atom, of which DFT followed the lowest if it came within about 0.6 eV of the hops. Every energy here is DFT's, but which sites a saddle joins, and the stability of each point in other directions, rest on that corrected potential.", "left_out": "The energies have no zero-point or thermal part, and no spin–orbit coupling. The cell is neutral, and the surface has no defects but those named."}, "known_errors": ["No measurement on a strained, capped, alloyed or partly covered metal was compared. Against 87 measured barriers on flat faces, mostly of metals, r²SCAN+rVV10's median error is 26% (0.08 eV), more often too high than too low, which misses our mark of 20%. Between cases that share an adatom or a substrate and differ by over 0.1 eV, it has the right order in 169 of 186 pairs, with a mean error of 47% of the mean difference. The measurements have errors too, and those of different laboratories sometimes differ severalfold. On the 67 that all three have, the median errors are 25% in r²SCAN+rVV10, 26% in PBEsol and 19% in RPBE.", "Against 26 measured adsorption energies of metal atoms, nearly all on metals, r²SCAN+rVV10's median error is 26% (0.53 eV; always guessing the measured median gives 15%), and it binds too strongly in 21. That misses our mark of 10%.", "A harder search from other starts, begun on another potential, was made for 24 random cases of this sort. It changed none of 31 barriers by over 0.03 eV, and 2 more had a value in only one of the searches. Rearranged structures are only met by chance, and it met one over 0.1 eV below the usual search's lowest in 1 of those cases. In one its lowest site was 1.6 eV (20%) higher.", "In 15 random cases on flat metals, two more layers with a finer k-mesh and more vacuum changed barriers by a mean of 0.01 eV (2% of their mean size) and at most 0.03 eV, and adsorption energies by a mean of 0.04 eV (1% or less of their mean size) and at most 0.14 eV. In 1 case the larger cell gave no barrier. In one more the two cells' lowest sites were unlike structures, 2.8 eV apart.", "In 11 random cases on flat metals, a wider cell changed barriers by a mean of 0.01 eV (3% of their mean size) and at most 0.07 eV, and adsorption energies by a mean of 0.04 eV (1% of their mean size) and at most 0.11 eV. In one more the two cells' lowest sites were unlike structures, 1.1 eV apart."], "meanings": "An adsorption energy is from the clean slab and the free atom, and is negative where the atom binds. A barrier for hopping is the highest saddle on the lowest route that was found from the adatom's lowest site to a copy of it, less that site's energy. A structure counts as rearranged, and not as a site, if an atom of the slab has left its place, or if the adatom lies over 2 Å below where it would touch the slab from above (by covalent radii). In an exchange the adatom takes a surface atom's place, and that atom becomes the adatom. Its barrier also counts from the lowest site.", "doubts": ["Some of these results are doubtful; see the notes after them."], "energies_eV": {"barrier for hopping, in the easiest direction": {"RPBE": 0.784, "r²SCAN+rVV10": 0.903}, "barrier for exchange with a surface atom": {"RPBE": 1.285, "r²SCAN+rVV10": 1.444}, "adsorption energy": {"RPBE": -3.314, "r²SCAN+rVV10": -3.517}, "energy after an exchange, from the adatom's lowest site": {"RPBE": -1.328}, "adsorption energy in the rearranged structure": {"RPBE": -4.642}}, "rates_per_second": {"about": "At 25, 100, 250 and 400 °C, for crossing one copy of that saddle from the site that its barrier counts from, by transition-state theory with no tunnelling or recrossing. Every method takes RPBE's prefactors, which treat the adatom alone, on a held slab, as a quantum harmonic oscillator. The prefactors haven't been checked against measurements, and an error of 0.1 eV in a barrier changes a rate 49-fold at 25 °C and 5.6-fold at 400 °C.", "hopping, in the easiest direction": {"prefactor": "2.2e12, 2.2e12, 2.2e12, 2.2e12 (from vibrations of 3.2, 3.2 and 5.4 THz at the site, and 4.5 and 5.5 THz across the saddle)", "RPBE": "1.2e-1, 5.6e1, 6.1e4, 2.9e6", "r²SCAN+rVV10": "1.2e-3, 1.4e0, 4.4e3, 3.8e5"}, "exchange with a surface atom": {"prefactor": "2.2e12, 2.2e12, 2.2e12, 2.2e12 (assumed to be that for hopping in the easiest direction, so these rates may be tenfold off or more)", "RPBE": "4.1e-10, 9.6e-6, 9.1e-1, 5.2e2", "r²SCAN+rVV10": "8.5e-13, 6.8e-8, 2.7e-2, 3.4e1"}}, "routes_in_RPBE": {"barrier for hopping, in the easiest direction": "Routes of this height span the whole plane. On the corrected potential one of them has 2 moves, of 2.9 and 2.9 Å, and advances by (-5.0, 0.0) Å.", "barrier for exchange with a surface atom": "On the corrected potential the Sn atom that is pushed out ends 5.1 Å from where the adatom was."}, "sites_and_saddles_in_RPBE": {"lowest site": {"place": "an hcp hollow (above an atom of the second layer)", "nearest_neighbours_A": "3 Co at 2.32", "height_over_the_clean_slab's_outermost_atom_A": 0.86, "most_displaced_atom_of_the_slab": "Sn, by 0.26 Å", "adatom's_Bader_charge_e": 0.26, "adatom's_Hirshfeld_moment_muB_along_the_top_layer's": -0.26, "change_in_the_work_function_eV": -0.3, "atoms_around_the_adatom_A": "Mo 0.00 0.00 0.00; Co 1.33 -0.77 -1.74; Co -1.33 -0.77 -1.74; Co 0.00 1.53 -1.74; Sn 0.00 -2.90 -0.60; Sn -2.51 1.45 -0.60; Sn 2.51 1.45 -0.60; Co 0.00 0.00 -3.71"}, "saddle of the hop": {"energy_over_the_lowest_site_eV": 0.784, "place": "the site atop an atom", "nearest_neighbours_A": "1 Co at 2.12", "height_over_the_clean_slab's_outermost_atom_A": 0.91, "most_displaced_atom_of_the_slab": "Sn, by 0.39 Å", "adatom's_Bader_charge_e": 0.29, "adatom's_Hirshfeld_moment_muB_along_the_top_layer's": -1.23, "change_in_the_work_function_eV": -0.33, "adatom's_rough_share_of_the_motion_along_the_path": 0.92, "atoms_around_the_adatom_A": "Mo 0.00 0.00 0.00; Co 0.01 0.01 -2.12; Sn 1.39 -2.31 -0.57; Sn -1.31 2.36 -0.57; Co -1.11 -2.13 -1.69; Co -2.40 0.11 -1.69; Co 2.47 -0.06 -1.68; Co 1.18 2.17 -1.68; Co 0.06 -1.50 -3.82; Co -1.27 0.80 -3.83; Co 1.35 0.78 -3.82"}, "saddle of the exchange": {"energy_over_the_lowest_site_eV": 1.285, "nearest_neighbours_A": "2 Co at 2.22, 1 Sn at 2.71", "height_over_the_clean_slab's_outermost_atom_A": 0.5, "most_displaced_atom_of_the_slab": "Sn, by 1.67 Å, with its neighbours 2 Co at 2.59, 1 Mo at 2.71 Å", "adatom's_Bader_charge_e": 0.35, "adatom's_Hirshfeld_moment_muB_along_the_top_layer's": -1.0, "change_in_the_work_function_eV": -0.12, "adatom's_rough_share_of_the_motion_along_the_path": 0.56, "atoms_around_the_adatom_A": "Mo 0.00 0.00 0.00; Co 1.52 -0.71 -1.45; Co 0.15 1.67 -1.46; Sn -2.29 -1.33 0.61; Co -2.24 1.16 -1.23; Co -0.11 -2.53 -1.24; Co 0.01 0.00 -3.26; Co 2.61 1.51 -1.35; Sn 1.32 3.69 -0.34; Sn 3.85 -0.70 -0.35; Co -1.21 3.63 -1.36; Co 2.54 -2.87 -1.36; Co -3.78 -0.72 -1.41; Co -2.52 -2.92 -1.41; Co -2.47 0.00 -3.32; Co -1.23 -2.14 -3.32; Co -1.22 2.18 -3.36; Co 1.29 -2.15 -3.36"}, "end of the exchange": {"energy_over_the_lowest_site_eV": -1.328, "nearest_neighbours_A": "2 Co at 2.50, 3 Co at 2.52, 2 Co at 2.53, 2 Co at 2.55, 1 Sn at 3.09", "height_over_the_clean_slab's_outermost_atom_A": -0.81, "most_displaced_atom_of_the_slab": "Sn, by 2.60 Å, with its neighbours 2 Co at 2.63, 1 Mo at 3.09, 1 Co at 3.13 Å", "place": "in the place of the atom that it pushed out", "adatom's_Bader_charge_e": 0.46, "adatom's_Hirshfeld_moment_muB_along_the_top_layer's": -0.64, "change_in_the_work_function_eV": 0.12, "atoms_around_the_adatom_A": "Mo 0.00 0.00 0.00; Co -1.24 0.75 -2.04; Co 0.03 -1.44 -2.04; Co -1.20 -2.22 -0.05; Co -2.52 0.07 -0.05; Co -1.24 2.20 -0.04; Co 1.28 -2.17 -0.04; Co 1.31 0.76 -2.03; Co 2.55 0.01 -0.04; Co 1.28 2.20 -0.04; Sn -1.86 -1.08 2.22; Co -2.48 -1.43 -2.00; Co 0.02 2.91 -2.02; Co 2.53 -1.43 -2.02; Co 0.03 0.02 -4.09"}, "other site 1": {"energy_over_the_lowest_site_eV": 0.013, "place": "an fcc hollow (above no atom of the second layer)", "nearest_neighbours_A": "3 Co at 2.35", "height_over_the_clean_slab's_outermost_atom_A": 0.93, "most_displaced_atom_of_the_slab": "Sn, by 0.28 Å", "adatom's_Bader_charge_e": 0.25, "adatom's_Hirshfeld_moment_muB_along_the_top_layer's": 0.11, "change_in_the_work_function_eV": -0.31, "atoms_around_the_adatom_A": "Mo 0.00 0.00 0.00; Co 1.30 0.75 -1.81; Co 0.00 -1.50 -1.81; Co -1.30 0.75 -1.81; Sn 2.50 -1.44 -0.65; Sn 0.00 2.88 -0.66; Sn -2.50 -1.44 -0.66; Co 0.00 1.48 -3.78; Co -1.28 -0.74 -3.78; Co 1.28 -0.74 -3.78"}}, "in_the_other_searches": {"r²SCAN+rVV10": {"lowest site": {"place": "an fcc hollow (above no atom of the second layer)", "nearest_neighbours_A": "3 Co at 2.39, 3 Sn at 2.89", "size_of_the_adatom's_moment_muB": 0.89}, "saddle of the easiest hop": {"place": "the site atop an atom", "nearest_neighbours_A": "1 Co at 2.20, 2 Sn at 2.74", "size_of_the_adatom's_moment_muB": 2.27}}}, "clean_surface": {"work_function_eV": {"RPBE": 4.14, "r²SCAN+rVV10": 4.46}, "largest_Hirshfeld_moment_of_an_atom_muB": {"RPBE": 1.81, "r²SCAN+rVV10": 1.83}}, "free_atom": {"moment_muB": {"RPBE": 6.0, "r²SCAN+rVV10": 6.0}}, "notes_on_the_results": {"doubts": ["The search met a structure in which the atom has gone beneath the surface, or displaced or reacted with its atoms, and which is 1.33 eV lower in RPBE and 0.85 eV lower in r²SCAN+rVV10. So any barriers are those of a metastable adatom. In RPBE that structure is the exchange's end.", "For the saddle of the exchange, the program warned in r²SCAN+rVV10 that a lower magnetic order may exist."]}, "run_times": ["r²SCAN+rVV10 relaxation of a bulk metal in the DFT code (2 atoms): 14 s on 8 vCPUs (AMD EPYC).", "r²SCAN+rVV10 relaxation of a clean slab (64 atoms): 506 s on 16 vCPUs (AMD EPYC).", "RPBE relaxation of a bulk metal in the DFT code (2 atoms): 13 s on 8 vCPUs (AMD EPYC).", "RPBE relaxation of a clean slab, 2 runs (64 atoms): 75 to 269 s each on 16 vCPUs (Intel Xeon).", "search for sites and paths on the learned potential PET-OMat-S v1.0.0 (65 atoms): 125 s on 8 vCPUs (AMD EPYC).", "RPBE single points that steer the search in the DFT code, 7 runs (65 atoms): 158 to 486 s each on 16 vCPUs (AMD EPYC, Intel Xeon).", "search for sites and paths on the learned potential PET-OMat-S v1.0.0, corrected to the DFT points so far, 6 runs (65 atoms): 140 to 279 s each on 8 vCPUs (AMD EPYC, Intel Xeon).", "RPBE points that settle a minimum, and its search for lower states, in the DFT code, 3 runs (65 atoms): 235 to 340 s each on 16 vCPUs (AMD EPYC, Intel Xeon).", "RPBE points that settle a saddle, and its search for lower states, in the DFT code, 2 runs (65 atoms): 341 to 585 s each on 16 vCPUs (AMD EPYC, Intel Xeon).", "RPBE single point of a clean slab, with the search for lower states, in the DFT code (64 atoms): 330 s on 16 vCPUs (AMD EPYC).", "RPBE states of a free atom in the DFT code (1 atoms): 9 s on 8 vCPUs (AMD EPYC).", "RPBE single points for the adatom's vibrations in the DFT code, 2 runs (65 atoms): 235 to 245 s each on 16 vCPUs (AMD EPYC).", "r²SCAN+rVV10 single point of a clean slab, with the search for lower states, in the DFT code (64 atoms): 365 s on 16 vCPUs (AMD EPYC).", "r²SCAN+rVV10 states of a free atom in the DFT code (1 atoms): 32 s on 8 vCPUs (AMD EPYC).", "r²SCAN+rVV10 points that settle a minimum, and its search for lower states, in the DFT code, 4 runs (65 atoms): 463 to 3,199 s each on 16 vCPUs (AMD EPYC, Intel Xeon).", "r²SCAN+rVV10 points that settle a saddle, and its search for lower states, in the DFT code, 2 runs (65 atoms): 828 to 1,314 s each on 16 vCPUs (AMD EPYC, Intel Xeon).", "r²SCAN+rVV10 single points that steer the search in the DFT code, 5 runs (65 atoms): 375 to 1,318 s each on 16 vCPUs (AMD EPYC, Intel Xeon)."]}